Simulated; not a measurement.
{"material": "amorphous SiO₂/largely crystalline HfO₂ with an oxide layer of 50% Be and 50% Y", "family": "dipole layers between amorphous silica and largely crystalline hafnia", "design": {"dopant": "Be", "codopant": "Y", "share": 50}, "added_cations_1e14_per_cm2": {"Be": 3.63, "Y": 3.63}, "method": "Learned potentials made this structure. NEP89 quenched the two films, and PET-MAD relaxed them, and then, with every mass set to 25 u, melted the middle of the stack at 5000 K, held it at 3200 K for 4.5 ps, cooled it to 1400 K in 9 ps and then to 100 K, and relaxed it. r²SCAN at 500 eV (PAW, Γ point, dipole correction) then relaxed it for up to 12 steps, towards 0.12 eV/Å. Atoms tagged 0 stayed where the potentials put them, and those tagged 2 moved as one body. The undoped stacks' and crystalline oxides' values were calculated beforehand in the DFT code, with the same PAW files. A threshold shift is the vacuum step of a blank, which is the same stack with a layer of HfO₂, less this stack's.", "check_against_measurements": "This method missed its check: for six elements, differences between mean shifts were 0.32 V off, where 0.25 was allowed and predicting no change gives 0.44. That supports a large change's direction, and not its size. The other quantities are unchecked. No measured shift was compared for Be. Measured with Y alone, in other stacks: −0.14 V for 0.1 nm of its oxide, and −0.22 V for 0.7 nm (Zheng et al., IEEE Transactions on Electron Devices, 2022).", "limits": "There is no silicon channel, gate metal or fixed charge, and the layer was put at the interface by hand. The potentials have no explicit long-range electrostatics. PET-MAD's energies favour large dipoles more than r²SCAN's do, so it probably exaggerates differences between layers. The slab's free faces can set its gap. The melt's height is fixed by an assumed volume for each oxide, which the added thickness mostly repeats.", "note": "This is one small glass. Its step scatters from glass to glass by 0.6 to 1.2 V, depending on the layer, so only the mean of many is a prediction. A state's shares are as the DFT code divides it among the atoms, and another division would give other shares.", "zero_of_the_shifts": "The blank only adds HfO₂ to HfO₂, which should shift nothing, yet its vacuum step lies 0.26 ± 0.05 V from that of the stack with no layer, for an unknown cause. So the zero of these shifts is unsure by about that much, and those from the blank were mostly more negative than the measured ones. This layer's mean shift is negative from the blank and positive from the stack with no layer, so the calculation doesn't show which way it moves a threshold.", "threshold_shift_of_all_cells_V": {"mean": -0.148, "standard_error": 0.07, "cells": 128, "mean_from_the_stack_with_no_layer": 0.117}, "r2SCAN": {"vacuum_step_hafnia_less_silica_eV": -1.597, "slab_gap_eV": 4.56, "highest_filled_state_shares": {"O": 0.95, "Si": 0.0, "Hf": 0.04, "Y": 0.0, "Be": 0.0}, "lowest_empty_state_shares": {"O": 0.39, "Si": 0.0, "Hf": 0.61, "Y": 0.0, "Be": 0.0}, "threshold_shift_V": -0.194, "largest_force_left_eV_per_angstrom": 0.091, "dopants": {"Be": {"effective_coordination_number": 3.41, "oxygen_bond_angstrom": 1.601, "share_of_its_oxygens_on_Si": 0.23, "share_of_its_oxygens_on_Hf": 0.85}, "Y": {"effective_coordination_number": 5.47, "oxygen_bond_angstrom": 2.274, "share_of_its_oxygens_on_Si": 0.35, "share_of_its_oxygens_on_Hf": 0.8}}, "Si_O_Si_bridges": 42, "oxygens_on_one_Si": 12, "O_O_bonds": 0}, "structure_from_the_learned_potentials": {"cell_angstrom": [10.5, 10.5, 28.0], "elements": "O O Si O Si O Si O O O O Si O Si O O Si O O O O O O Si O O O O Si O O O Si Si Si O O Si O O Si O Si O O Si Si O O Si O Si Si O Si Si O O O O O O O O O O O Si O O Si Si Hf O O Hf O Hf Hf O O O O O O Hf O Hf O O O O O Hf Hf O Hf Hf O O Hf Hf O O Hf Hf Hf O O Hf O Hf O O O O O O Hf Hf O O O Hf O Hf O O O O O O O O O O O O Hf O O O Hf Hf O O O Y O Y Y O O Be O Y O Be O O Be Be", "tags": "111000110001001010101111110011110111101001001100010100001011100110110101222222112212222211212222122111211211212111222212121211211121111121121121111111111111111111", "positions_angstrom": [[7.048, 3.07, 10.468], [7.043, 5.633, 10.583], [4.325, 9.472, 13.618], [10.055, 2.446, 8.937], [4.059, 4.326, 5.987], [10.076, 6.903, 7.779], [6.889, 5.553, 12.233], [9.223, 8.879, 11.94], [9.13, 8.247, 5.9], [6.52, 6.773, 7.742], [8.006, 0.011, 5.832], [5.332, 9.569, 10.672], [5.602, 4.932, 5.921], [1.937, 6.441, 5.679], [1.156, 7.315, 9.746], [5.473, 0.71, 6.57], [1.231, 5.838, 10.442], [7.048, 4.171, 7.974], [0.486, 4.107, 13.496], [9.766, 10.467, 7.685], [9.092, 0.232, 10.101], [5.482, 8.199, 9.779], [4.671, 0.29, 9.831], [3.298, 1.143, 9.491], [5.054, 4.715, 9.526], [2.534, 5.155, 9.824], [3.003, 5.303, 5.141], [2.064, 6.485, 7.305], [8.338, 9.409, 10.712], [7.356, 1.888, 12.954], [3.511, 2.747, 9.737], [7.155, 6.986, 12.938], [3.913, 1.186, 6.414], [0.562, 5.772, 13.434], [6.607, 4.37, 9.592], [6.848, 9.925, 11.142], [4.43, 9.306, 12.002], [9.46, 9.825, 6.195], [9.405, 2.639, 11.445], [7.665, 1.368, 8.027], [1.809, 9.397, 5.937], [8.143, 8.126, 9.692], [6.841, 5.403, 6.919], [6.835, 9.361, 7.946], [2.74, 9.907, 13.898], [10.414, 3.252, 10.345], [6.793, 7.977, 8.801], [0.389, 10.054, 5.411], [3.007, 0.001, 5.704], [4.402, 4.364, 13.897], [3.948, 2.685, 5.695], [3.61, 4.22, 9.079], [1.074, 7.456, 8.14], [0.328, 6.162, 5.374], [9.141, 1.09, 8.701], [9.542, 6.713, 6.252], [4.508, 2.851, 14.579], [3.537, 4.511, 7.468], [1.911, 1.846, 13.345], [7.982, 4.415, 12.618], [10.434, 4.871, 10.093], [3.166, 1.264, 7.859], [1.465, 8.93, 7.5], [1.324, 3.079, 11.169], [5.027, 0.28, 14.276], [2.218, 7.992, 5.175], [3.02, 4.244, 13.03], [7.875, 2.943, 11.902], [8.254, 5.712, 6.139], [2.122, 0.51, 10.396], [6.946, 0.243, 7.076], [1.734, 3.318, 12.719], [9.887, 8.835, 22.421], [2.884, 2.338, 20.853], [8.133, 4.742, 22.848], [8.136, 0.928, 21.333], [9.882, 2.34, 20.85], [4.635, 0.928, 21.336], [3.174, 1.236, 15.032], [8.174, 1.13, 19.171], [2.884, 7.586, 20.836], [1.136, 9.98, 22.853], [1.152, 9.014, 18.523], [8.139, 9.984, 22.854], [9.886, 5.059, 21.034], [6.386, 8.837, 22.425], [6.384, 10.313, 21.044], [1.137, 6.174, 21.316], [6.372, 0.922, 17.314], [7.973, 3.248, 15.781], [4.632, 9.984, 22.859], [9.989, 6.198, 17.246], [9.891, 7.586, 20.834], [2.886, 3.591, 22.434], [6.385, 3.595, 22.429], [8.133, 2.298, 22.805], [2.914, 7.948, 18.766], [9.884, 3.592, 22.432], [9.887, 10.313, 21.038], [8.236, 3.613, 18.789], [6.618, 7.585, 15.173], [8.172, 4.709, 17.048], [4.637, 2.296, 22.81], [1.078, 3.671, 19.067], [6.396, 7.785, 18.608], [1.136, 0.927, 21.332], [9.953, 2.49, 18.753], [1.098, 6.461, 19.211], [1.135, 7.538, 22.792], [9.779, 7.679, 18.698], [1.136, 4.736, 22.85], [1.237, 5.069, 17.68], [4.519, 5.379, 15.146], [2.782, 6.645, 17.276], [6.386, 5.06, 21.028], [8.138, 7.544, 22.787], [6.381, 2.339, 20.849], [2.887, 5.056, 21.036], [4.488, 5.387, 17.167], [8.136, 6.177, 21.314], [8.115, 8.958, 18.971], [4.637, 4.74, 22.85], [8.07, 6.439, 19.038], [2.885, 8.835, 22.424], [1.082, 1.04, 19.219], [8.156, 10.298, 17.41], [1.131, 2.293, 22.806], [4.657, 6.485, 19.119], [6.815, 8.856, 16.72], [10.021, 0.819, 17.405], [6.387, 7.589, 20.835], [6.161, 6.548, 16.956], [8.142, 6.155, 15.512], [10.263, 0.215, 13.921], [10.14, 3.739, 17.004], [8.282, 0.487, 15.433], [4.639, 7.543, 22.787], [4.912, 8.183, 14.375], [6.516, 2.371, 18.759], [2.885, 10.311, 21.04], [3.006, 4.056, 17.369], [4.731, 1.292, 19.183], [4.636, 6.175, 21.315], [9.79, 7.252, 15.457], [8.423, 8.569, 14.419], [1.028, 6.24, 14.928], [1.344, 6.107, 12.041], [6.55, 1.777, 14.921], [4.626, 9.091, 18.47], [10.107, 2.019, 15.321], [2.796, 2.157, 18.397], [1.649, 1.931, 16.084], [3.753, 0.684, 16.876], [0.62, 10.445, 18.247], [9.607, 8.706, 16.87], [1.167, 10.441, 12.296], [5.925, 3.946, 17.642], [8.626, 7.772, 12.927], [9.727, 6.68, 13.37], [5.49, 4.878, 12.791], [4.854, 0.178, 17.884], [8.975, 10.067, 14.407]]}, "structure_after_r2SCAN": {"cell_angstrom": [10.5, 10.5, 28.0], "elements": "O O Si O Si O Si O O O O Si O Si O O Si O O O O O O Si O O O O Si O O O Si Si Si O O Si O O Si O Si O O Si Si O O Si O Si Si O Si Si O O O O O O O O O O O Si O O Si Si Hf O O Hf O Hf Hf O O O O O O Hf O Hf O O O O O Hf Hf O Hf Hf O O Hf Hf O O Hf Hf Hf O O Hf O Hf O O O O O O Hf Hf O O O Hf O Hf O O O O O O O O O O O O Hf O O O Hf Hf O O O Y O Y Y O O Be O Y O Be O O Be Be", "tags": "111000110001001010101111110011110111101001001100010100001011100110110101222222112212222211212222122111211211212111222212121211211121111121121121111111111111111111", "positions_angstrom": [[7.062, 3.066, 10.434], [7.152, 5.631, 10.479], [4.292, 9.418, 13.52], [10.055, 2.446, 8.937], [4.059, 4.326, 5.987], [10.076, 6.903, 7.779], [6.954, 5.545, 12.113], [9.319, 8.87, 11.835], [9.13, 8.247, 5.9], [6.52, 6.773, 7.742], [8.006, 0.011, 5.832], [5.337, 9.548, 10.639], [5.602, 4.932, 5.921], [1.937, 6.441, 5.679], [1.184, 7.333, 9.744], [5.473, 0.71, 6.57], [1.268, 5.842, 10.404], [7.048, 4.171, 7.974], [0.551, 4.03, 13.353], [9.766, 10.467, 7.685], [9.073, 0.251, 10.097], [5.482, 8.176, 9.761], [4.728, 0.29, 9.795], [3.358, 1.148, 9.474], [5.078, 4.766, 9.531], [2.546, 5.144, 9.77], [3.003, 5.303, 5.141], [2.064, 6.485, 7.305], [8.347, 9.407, 10.678], [7.422, 1.85, 12.855], [3.623, 2.743, 9.73], [7.228, 6.988, 12.787], [3.913, 1.186, 6.414], [0.631, 5.694, 13.335], [6.619, 4.365, 9.563], [6.853, 9.865, 11.161], [4.362, 9.264, 11.904], [9.46, 9.825, 6.195], [9.455, 2.67, 11.416], [7.665, 1.368, 8.027], [1.809, 9.397, 5.937], [8.158, 8.132, 9.66], [6.841, 5.403, 6.919], [6.835, 9.361, 7.946], [2.712, 9.822, 13.837], [10.426, 3.284, 10.293], [6.793, 7.977, 8.801], [0.389, 10.054, 5.411], [3.007, 0.001, 5.704], [4.456, 4.342, 13.69], [3.948, 2.685, 5.695], [3.654, 4.222, 9.072], [1.074, 7.456, 8.14], [0.328, 6.162, 5.374], [9.141, 1.09, 8.701], [9.542, 6.713, 6.252], [4.546, 2.84, 14.382], [3.537, 4.511, 7.468], [1.986, 1.778, 13.125], [8.021, 4.411, 12.565], [10.44, 4.91, 10.082], [3.166, 1.264, 7.859], [1.465, 8.93, 7.5], [1.371, 3.074, 11.006], [5.004, 0.255, 14.094], [2.218, 7.992, 5.175], [3.078, 4.197, 12.832], [7.915, 2.941, 11.841], [8.254, 5.712, 6.139], [2.167, 0.506, 10.337], [6.946, 0.243, 7.076], [1.803, 3.26, 12.545], [9.964, 8.904, 22.129], [2.96, 2.407, 20.56], [8.209, 4.811, 22.556], [8.213, 0.997, 21.04], [9.958, 2.409, 20.557], [4.711, 0.997, 21.044], [3.173, 1.236, 14.834], [8.252, 1.188, 18.881], [2.961, 7.655, 20.544], [1.212, 10.049, 22.561], [1.232, 9.098, 18.23], [8.215, 10.053, 22.562], [9.962, 5.127, 20.741], [6.463, 8.906, 22.133], [6.461, 10.382, 20.751], [1.214, 6.242, 21.024], [6.405, 0.91, 17.072], [7.931, 3.231, 15.643], [4.709, 10.052, 22.566], [10.018, 6.257, 17.045], [9.967, 7.655, 20.541], [2.963, 3.66, 22.142], [6.462, 3.663, 22.137], [8.21, 2.367, 22.513], [2.975, 8.01, 18.474], [9.96, 3.661, 22.139], [9.964, 10.381, 20.745], [8.293, 3.666, 18.559], [6.69, 7.574, 14.953], [8.159, 4.756, 16.836], [4.713, 2.365, 22.517], [1.132, 3.755, 18.745], [6.468, 7.821, 18.341], [1.212, 0.996, 21.039], [10.019, 2.565, 18.455], [1.199, 6.534, 18.913], [1.212, 7.606, 22.499], [9.855, 7.747, 18.444], [1.212, 4.805, 22.557], [1.288, 5.138, 17.342], [4.585, 5.389, 14.907], [2.86, 6.725, 16.976], [6.462, 5.128, 20.736], [8.215, 7.613, 22.495], [6.457, 2.408, 20.557], [2.964, 5.125, 20.743], [4.53, 5.442, 16.914], [8.213, 6.246, 21.022], [8.187, 9.011, 18.732], [4.714, 4.809, 22.558], [8.131, 6.49, 18.781], [2.962, 8.904, 22.132], [1.154, 1.118, 18.928], [8.22, 10.335, 17.163], [1.208, 2.362, 22.514], [4.716, 6.546, 18.838], [6.898, 8.855, 16.486], [10.079, 0.865, 17.128], [6.464, 7.658, 20.543], [6.273, 6.522, 16.715], [8.227, 6.155, 15.272], [10.335, 0.211, 13.755], [10.152, 3.809, 16.71], [8.316, 0.488, 15.193], [4.716, 7.612, 22.495], [4.932, 8.148, 14.253], [6.579, 2.402, 18.485], [2.962, 10.38, 20.748], [3.057, 4.121, 17.071], [4.799, 1.336, 18.925], [4.712, 6.244, 21.022], [9.856, 7.267, 15.267], [8.499, 8.563, 14.227], [1.061, 6.108, 14.854], [1.464, 6.08, 11.997], [6.537, 1.736, 14.775], [4.7, 9.142, 18.2], [10.114, 2.066, 15.069], [2.872, 2.25, 18.137], [1.671, 2.008, 15.85], [3.778, 0.728, 16.67], [0.72, 10.534, 17.932], [9.678, 8.76, 16.625], [1.193, 10.324, 12.146], [5.921, 3.982, 17.448], [8.715, 7.746, 12.788], [9.838, 6.66, 13.209], [5.537, 4.864, 12.585], [4.9, 0.216, 17.649], [9.031, 10.067, 14.199]]}, "run_times": ["melt and quench of 2 cells with the learned potential PET-MAD, 64 runs (162 atoms): 2,547 to 5,842 s each on 4 vCPUs (AMD EPYC, Intel Xeon).", "r²SCAN relaxation, 128 runs (162 atoms): 96 to 943 s each on 16 vCPUs (AMD EPYC, Intel Xeon).", "HSE06 single point, 4 runs (162 atoms): 410 to 901 s each on 16 vCPUs (AMD EPYC, Intel Xeon)."]}